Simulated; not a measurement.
{"material": "amorphous SiO₂/largely crystalline HfO₂ with an oxide layer of 50% Po and 50% Ti", "family": "dipole layers between amorphous silica and largely crystalline hafnia", "design": {"dopant": "Po", "codopant": "Ti", "share": 50}, "added_cations_1e14_per_cm2": {"Po": 3.63, "Ti": 3.63}, "method": "Learned potentials made this structure. NEP89 quenched the two films, and PET-MAD relaxed them, and then, with every mass set to 25 u, melted the middle of the stack at 5000 K, held it at 3200 K for 4.5 ps, cooled it to 1400 K in 9 ps and then to 100 K, and relaxed it. r²SCAN at 500 eV (PAW, Γ point, dipole correction) then relaxed it for up to 12 steps, towards 0.12 eV/Å. Atoms tagged 0 stayed where the potentials put them, and those tagged 2 moved as one body. The undoped stacks' and crystalline oxides' values were calculated beforehand in the DFT code, with the same PAW files. A threshold shift is the vacuum step of a blank, which is the same stack with a layer of HfO₂, less this stack's.", "check_against_measurements": "This method missed its check: for six elements, differences between mean shifts were 0.32 V off, where 0.25 was allowed and predicting no change gives 0.44. That supports a large change's direction, and not its size. The other quantities are unchecked. No measured shift was compared for Po. Measured with Ti alone, in other stacks: about +0.25 V for 1 nm of its oxide (Maeng et al., Applied Physics Letters 96, 082905, 2010).", "limits": "There is no silicon channel, gate metal or fixed charge, and the layer was put at the interface by hand. The potentials have no explicit long-range electrostatics. PET-MAD's energies favour large dipoles more than r²SCAN's do, so it probably exaggerates differences between layers. The slab's free faces can set its gap. The melt's height is fixed by an assumed volume for each oxide, which the added thickness mostly repeats.", "note": "This is one small glass. Its step scatters from glass to glass by 0.6 to 1.2 V, depending on the layer, so only the mean of many is a prediction. A state's shares are as the DFT code divides it among the atoms, and another division would give other shares.", "zero_of_the_shifts": "The blank only adds HfO₂ to HfO₂, which should shift nothing, yet its vacuum step lies 0.26 ± 0.05 V from that of the stack with no layer, for an unknown cause. So the zero of these shifts is unsure by about that much, and those from the blank were mostly more negative than the measured ones.", "threshold_shift_of_all_cells_V": {"mean": -0.823, "standard_error": 0.069, "cells": 125, "mean_from_the_stack_with_no_layer": -0.55}, "r2SCAN": {"vacuum_step_hafnia_less_silica_eV": -1.256, "slab_gap_eV": 2.85, "highest_filled_state_shares": {"Si": 0.04, "O": 0.95, "Hf": 0.0, "Ti": 0.0, "Po": 0.0}, "lowest_empty_state_shares": {"Si": 0.0, "O": 0.18, "Hf": 0.04, "Ti": 0.77, "Po": 0.01}, "threshold_shift_V": 0.015, "largest_force_left_eV_per_angstrom": 0.921, "dopants": {"Po": {"effective_coordination_number": 3.67, "oxygen_bond_angstrom": 2.094, "share_of_its_oxygens_on_Si": 0.58, "share_of_its_oxygens_on_Hf": 0.17}, "Ti": {"effective_coordination_number": 4.21, "oxygen_bond_angstrom": 1.872, "share_of_its_oxygens_on_Si": 0.24, "share_of_its_oxygens_on_Hf": 0.65}}, "Si_O_Si_bridges": 41, "oxygens_on_one_Si": 15, "O_O_bonds": 0}, "structure_from_the_learned_potentials": {"cell_angstrom": [10.5, 10.5, 29.0], "elements": "Si Si O O O O Si Si O Si Si Si O O Si O O O O O Si Si Si O Si Si O O Si Si O Si O O O O O Si Si O O O O O O O O O O O Si O Si O O O Si O O O Si O O O O O O O O Si Si O O O O O Hf Hf Hf O O O Hf O O O O O Hf O Hf O Hf O O O O Hf O O Hf O Hf Hf Hf O O Hf Hf O Hf O O O O O Hf O O O O O Hf Hf Hf O Hf O Hf O O O O O O Hf O O O O O Hf O Hf O O Ti O O O O O Po Ti O Ti Ti O O O Po O Po O Po O O O", "tags": "111011101000100000101010100111110001000011100110010010100101111001100101112111111212122221212121122212221112112222121112212121122211112222221121111111111111111111111111", "positions_angstrom": [[0.527, 9.483, 9.836], [8.556, 0.739, 9.168], [2.338, 5.806, 9.496], [2.651, 1.291, 7.089], [4.875, 9.951, 13.827], [3.801, 8.197, 15.563], [2.233, 8.469, 15.131], [8.625, 1.405, 5.98], [1.589, 9.345, 16.354], [2.862, 2.906, 7.02], [1.826, 6.92, 8.373], [10.411, 3.842, 5.93], [2.87, 1.196, 12.978], [6.499, 3.457, 7.253], [7.624, 4.631, 7.297], [4.256, 3.054, 6.098], [7.015, 5.874, 6.474], [8.949, 10.359, 5.557], [1.272, 2.453, 11.191], [7.37, 8.236, 5.432], [3.942, 4.246, 15.679], [3.783, 0.12, 7.127], [3.618, 4.764, 9.53], [3.461, 9.398, 6.096], [8.578, 9.239, 11.232], [7.291, 8.768, 8.638], [8.755, 1.414, 7.623], [0.038, 4.945, 15.279], [8.938, 0.019, 13.806], [6.514, 4.621, 9.844], [5.532, 2.413, 12.336], [3.47, 10.16, 12.975], [2.096, 7.242, 5.227], [6.136, 8.044, 7.748], [7.091, 1.838, 5.494], [6.01, 3.055, 9.885], [9.135, 4.276, 6.843], [0.604, 6.722, 5.714], [6.324, 7.329, 6.284], [3.176, 3.6, 8.478], [8.838, 2.36, 9.915], [9.766, 3.953, 12.118], [8.319, 0.277, 10.825], [7.843, 4.937, 8.861], [9.776, 2.42, 5.348], [7.706, 8.258, 10.183], [1.272, 8.24, 9.088], [1.421, 3.504, 6.513], [3.222, 7.095, 7.55], [7.554, 5.503, 16.412], [3.409, 7.758, 6.071], [8.639, 8.682, 7.679], [1.5, 5.615, 15.285], [4.869, 7.239, 5.563], [2.638, 4.546, 14.677], [10.0, 7.893, 5.449], [8.78, 8.806, 6.03], [1.755, 10.449, 10.251], [7.026, 10.352, 8.886], [7.043, 4.839, 11.38], [4.782, 2.657, 10.925], [2.32, 9.313, 13.732], [3.768, 3.965, 10.947], [5.224, 0.85, 6.902], [3.758, 9.966, 8.588], [6.207, 7.056, 14.365], [5.139, 5.406, 9.327], [0.204, 5.249, 5.093], [0.657, 6.54, 7.331], [3.36, 10.472, 10.1], [5.748, 2.313, 6.381], [10.027, 10.43, 9.014], [8.836, 2.454, 20.086], [6.118, 2.383, 20.268], [7.831, 2.45, 23.901], [3.644, 2.611, 19.588], [2.028, 6.085, 18.613], [4.899, 4.179, 19.839], [2.129, 9.359, 18.55], [1.223, 4.116, 18.414], [10.157, 8.831, 11.042], [2.581, 5.955, 23.895], [7.33, 9.504, 18.535], [10.272, 2.453, 23.844], [7.348, 2.479, 16.466], [7.833, 5.949, 23.896], [2.574, 9.454, 23.899], [10.226, 7.706, 21.887], [8.977, 7.702, 23.474], [6.0, 0.83, 18.165], [6.39, 9.45, 22.374], [8.534, 0.654, 18.246], [8.978, 0.699, 23.476], [8.83, 5.803, 19.702], [7.504, 4.197, 22.084], [8.431, 7.804, 18.192], [9.026, 3.773, 17.936], [3.724, 0.701, 23.474], [4.977, 0.7, 21.889], [7.506, 0.698, 22.088], [8.997, 3.853, 15.902], [4.977, 7.699, 21.887], [3.725, 7.703, 23.471], [3.727, 4.202, 23.476], [7.438, 2.412, 18.592], [6.176, 9.605, 20.191], [1.482, 7.108, 14.64], [1.141, 5.955, 22.368], [4.693, 0.693, 19.738], [6.312, 4.202, 18.435], [6.391, 5.949, 22.373], [7.505, 7.701, 22.086], [4.977, 4.2, 21.891], [10.228, 0.701, 21.888], [3.698, 9.351, 20.05], [10.274, 5.954, 23.841], [9.827, 7.65, 19.771], [0.877, 2.327, 20.193], [3.681, 5.801, 19.775], [2.255, 7.705, 22.08], [2.256, 0.704, 22.082], [6.124, 6.034, 20.248], [6.39, 2.447, 22.374], [7.253, 6.104, 18.45], [1.138, 9.454, 22.369], [2.14, 5.859, 16.714], [9.958, 0.7, 19.804], [10.269, 9.454, 23.843], [1.141, 2.453, 22.371], [2.58, 2.454, 23.9], [9.696, 10.054, 15.131], [0.91, 9.559, 20.201], [1.847, 1.587, 15.992], [3.594, 3.375, 16.986], [5.016, 9.45, 23.842], [8.978, 4.198, 23.471], [5.022, 2.45, 23.848], [5.023, 5.954, 23.847], [7.826, 9.45, 23.907], [2.256, 4.203, 22.084], [0.785, 5.913, 20.278], [10.152, 4.063, 19.725], [10.227, 4.199, 21.886], [2.248, 2.328, 18.043], [6.503, 9.658, 16.119], [4.001, 1.438, 10.256], [4.646, 7.679, 19.725], [3.26, 0.529, 18.247], [4.789, 5.595, 16.1], [3.306, 7.724, 18.366], [5.197, 3.614, 14.826], [8.831, 9.44, 20.036], [7.598, 3.058, 12.383], [0.375, 0.622, 16.214], [0.749, 7.692, 18.403], [6.304, 5.356, 15.088], [5.441, 8.576, 14.985], [5.922, 7.746, 18.373], [8.376, 9.285, 12.87], [9.925, 2.153, 15.587], [6.086, 1.238, 15.537], [3.843, 9.672, 11.454], [1.091, 2.252, 13.257], [0.664, 0.692, 18.089], [10.381, 3.59, 10.249], [10.016, 0.96, 12.922], [7.699, 4.145, 14.153], [7.598, 1.028, 14.076]]}, "structure_after_r2SCAN": {"cell_angstrom": [10.5, 10.5, 29.0], "elements": "Si Si O O O O Si Si O Si Si Si O O Si O O O O O Si Si Si O Si Si O O Si Si O Si O O O O O Si Si O O O O O O O O O O O Si O Si O O O Si O O O Si O O O O O O O O Si Si O O O O O Hf Hf Hf O O O Hf O O O O O Hf O Hf O Hf O O O O Hf O O Hf O Hf Hf Hf O O Hf Hf O Hf O O O O O Hf O O O O O Hf Hf Hf O Hf O Hf O O O O O O Hf O O O O O Hf O Hf O O Ti O O O O O Po Ti O Ti Ti O O O Po O Po O Po O O O", "tags": "111011101000100000101010100111110001000011100110010010100101111001100101112111111212122221212121122212221112112222121112212121122211112222221121111111111111111111111111", "positions_angstrom": [[0.519, 9.46, 9.838], [8.541, 0.729, 9.172], [2.32, 5.802, 9.493], [2.651, 1.291, 7.089], [4.832, 9.703, 13.802], [3.724, 7.8, 15.403], [2.182, 8.078, 14.91], [8.625, 1.405, 5.98], [1.451, 8.9, 16.122], [2.862, 2.906, 7.02], [1.826, 6.92, 8.373], [10.411, 3.842, 5.93], [2.896, 0.931, 12.797], [6.499, 3.457, 7.253], [7.624, 4.631, 7.297], [4.256, 3.054, 6.098], [7.015, 5.874, 6.474], [8.949, 10.359, 5.557], [1.097, 2.275, 11.127], [7.37, 8.236, 5.432], [3.714, 3.669, 15.623], [3.783, 0.12, 7.127], [3.6, 4.766, 9.531], [3.461, 9.398, 6.096], [8.546, 9.15, 11.198], [7.291, 8.768, 8.638], [8.755, 1.414, 7.623], [-0.119, 4.612, 15.036], [8.762, -0.179, 13.764], [6.485, 4.596, 9.812], [5.502, 2.346, 12.262], [3.473, 9.888, 12.874], [2.096, 7.242, 5.227], [6.136, 8.044, 7.748], [7.091, 1.838, 5.494], [5.959, 3.027, 9.812], [9.135, 4.276, 6.843], [0.604, 6.722, 5.714], [6.324, 7.329, 6.284], [3.176, 3.6, 8.478], [8.716, 2.331, 9.884], [9.578, 3.99, 11.939], [8.322, 0.21, 10.844], [7.843, 4.937, 8.861], [9.776, 2.42, 5.348], [7.667, 8.202, 10.148], [1.257, 8.24, 9.056], [1.421, 3.504, 6.513], [3.222, 7.095, 7.55], [7.381, 5.249, 16.218], [3.409, 7.758, 6.071], [8.639, 8.682, 7.679], [1.375, 5.216, 15.069], [4.869, 7.239, 5.563], [2.451, 4.008, 14.557], [10.0, 7.893, 5.449], [8.78, 8.806, 6.03], [1.771, 10.35, 10.322], [7.026, 10.352, 8.886], [6.952, 4.733, 11.369], [4.74, 2.621, 10.874], [2.318, 8.957, 13.53], [3.735, 3.936, 10.933], [5.224, 0.85, 6.902], [3.758, 9.966, 8.588], [6.139, 6.715, 14.163], [5.118, 5.406, 9.328], [0.204, 5.249, 5.093], [0.657, 6.54, 7.331], [3.364, 10.414, 10.096], [5.748, 2.313, 6.381], [10.044, 10.462, 9.044], [8.674, 2.08, 19.826], [5.931, 2.001, 20.041], [7.619, 2.057, 23.692], [3.417, 2.191, 19.636], [1.815, 5.716, 18.398], [4.69, 3.804, 19.642], [1.96, 8.975, 18.314], [0.921, 3.777, 18.238], [10.127, 8.766, 11.003], [2.369, 5.561, 23.686], [7.139, 9.06, 18.254], [10.06, 2.06, 23.635], [7.198, 2.227, 16.292], [7.621, 5.555, 23.687], [2.362, 9.06, 23.689], [10.014, 7.312, 21.678], [8.765, 7.308, 23.265], [5.768, 0.54, 17.886], [6.178, 9.056, 22.164], [8.3, 0.265, 18.049], [8.766, 0.306, 23.267], [8.614, 5.462, 19.669], [7.291, 3.803, 21.875], [8.251, 7.359, 18.012], [8.685, 3.676, 17.819], [3.512, 0.308, 23.265], [4.764, 0.307, 21.68], [7.294, 0.304, 21.879], [8.845, 3.567, 15.782], [4.765, 7.306, 21.678], [3.512, 7.309, 23.262], [3.515, 3.809, 23.266], [7.226, 2.049, 18.391], [5.984, 9.244, 19.918], [1.486, 6.688, 14.378], [0.929, 5.561, 22.159], [4.523, 0.285, 19.522], [6.044, 3.815, 18.188], [6.179, 5.555, 22.164], [7.292, 7.308, 21.877], [4.764, 3.807, 21.682], [10.016, 0.308, 21.679], [3.505, 8.969, 19.803], [10.061, 5.56, 23.632], [9.651, 7.287, 19.582], [0.702, 1.938, 19.987], [3.457, 5.391, 19.551], [2.042, 7.312, 21.87], [2.044, 0.311, 21.873], [5.912, 5.567, 20.056], [6.178, 2.054, 22.165], [7.115, 5.641, 18.313], [0.926, 9.061, 22.16], [1.995, 5.469, 16.501], [9.736, 0.276, 19.576], [10.056, 9.061, 23.634], [0.929, 2.06, 22.162], [2.367, 2.06, 23.69], [9.318, 9.756, 15.165], [0.72, 9.19, 19.96], [1.678, 0.902, 15.183], [3.246, 3.022, 17.02], [4.803, 9.056, 23.632], [8.766, 3.805, 23.262], [4.809, 2.056, 23.638], [4.811, 5.56, 23.638], [7.614, 9.057, 23.697], [2.043, 3.81, 21.875], [0.589, 5.556, 20.073], [9.891, 3.763, 19.565], [10.015, 3.806, 21.676], [1.977, 1.989, 18.266], [6.358, 9.058, 16.12], [3.95, 1.402, 10.228], [4.444, 7.256, 19.518], [3.039, 0.216, 18.063], [4.621, 5.02, 15.732], [3.11, 7.332, 18.15], [4.836, 2.696, 14.887], [8.644, 9.048, 19.817], [7.571, 2.897, 12.188], [0.171, 0.236, 15.962], [0.556, 7.321, 18.184], [6.223, 5.073, 14.867], [5.376, 8.236, 14.871], [5.74, 7.26, 18.22], [8.272, 9.078, 12.808], [9.863, 1.888, 15.759], [5.886, 1.003, 15.405], [3.93, 9.52, 11.342], [1.18, 1.907, 13.323], [0.516, 0.34, 17.846], [10.361, 3.491, 10.203], [10.016, 0.666, 13.124], [7.532, 3.836, 14.06], [7.485, 0.864, 13.948]]}, "run_times": ["melt and quench of 2 cells with the learned potential PET-MAD, 64 runs (168 atoms): 2,137 to 4,847 s each on 4 vCPUs (AMD EPYC, Intel Xeon).", "r²SCAN relaxation, 127 runs (168 atoms): 443 to 2,405 s each on 16 vCPUs (AMD EPYC, Intel Xeon).", "HSE06 single point, 4 runs (168 atoms): 873 to 1,854 s each on 16 vCPUs (AMD EPYC, Intel Xeon)."]}